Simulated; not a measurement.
{"formula": "Cu2CdSnTe3S", "space_group": "I-42m", "property": "random alloy", "of": {"alloy": "Cu2CdSn(Te1-xSx)4", "x": 0.25}, "method": {"name": "r²SCAN+rVV10 on a special quasirandom cell of 80 atoms, at 0 K and without the entropy of mixing; the gap is HSE06's without spin–orbit coupling, self-consistent on one k-point, plus what a dense mesh adds in the end members, and with degenerate band edges averaged", "program": "The DFT code, and icet 4.0 for the arrangement", "known_error": "In our tests on 80 compounds of Cu or Ag, HSE06 missed the measured gap by 0.35 eV on average, and was usually too narrow; in 15 alloys, mostly of tetrahedral semiconductors, its bowing was 0.2 eV off on average."}, "notes": ["The distances are means over each shared site's 4 nearest atoms.", "The formation energy is relative to fcc Cu, hcp Cd, grey Sn, trigonal Te and orthorhombic S₈.", "Coordinates of k are in the reciprocal axes of the conventional cell."], "structure": {"cell": {"a": 6.039, "c": 11.968}, "sites": [["Cu", "4d", 0, 0.5, 0.25], ["Cd", "2a", 0, 0, 0], ["Sn", "2b", 0, 0, 0.5], [{"Te": 0.75, "S": 0.25}, "8i", 0.2468, 0.2468, 0.3585]], "relaxed_in": "r²SCAN+rVV10", "starting_structure": "one between the relaxed Cu2CdSnTe4 and Cu2CdSnS4, both begun in the structure of Cu2CdSnTe4, which is a calculated one from the Materials Project"}, "values": {"band_gap_eV": 0.7, "band_gap_with_spin_orbit_eV": 0.61, "gap_type": "direct", "valence_top_at": "Γ", "conduction_bottom_at": "Γ", "gaps_to_the_conduction_edge_at_other_points_eV": {"zone-boundary point k = (0.5, 0.5, 0)": 0.89}, "bowing_at_this_x_eV": 0.57, "bowing_with_spin_orbit_eV": 0.2, "end_members_gaps_in_this_structure_eV": {"Cu2CdSnTe4": 0.71, "Cu2CdSnS4": 1.09}, "mixing_energy_meV_per_atom": 23.6, "interaction_parameter_eV_per_shared_site": 0.251, "formation_energy_eV_per_atom": -0.29, "density_g_per_cm3": 5.88, "volume_Å3_per_atom": 27.28, "volume_above_vegards_law_percent": -0.2, "mean_nearest_neighbour_distances_Å": {"Cu–Te": 2.58, "Cu–S": 2.3, "Cd–Te": 2.81, "Cd–S": 2.58, "Sn–Te": 2.78, "Sn–S": 2.5}}, "ground_state": {"method": "r²SCAN+rVV10", "program": "dft", "energy_above_hull_meV_per_atom": 36}, "notes_on_the_results": {"notes": ["The gap with spin–orbit coupling is HSE06's, less the 0.09 eV that the coupling takes from r²SCAN+rVV10's gap in this cell.", "Among measured and predicted phases the hull is of Cu5Sn2Te7 (C2), CdTe (F-43m), Cu3SnS4 (I-42m) and SnTe (Fm-3m), and lies 12 meV per atom below the end members in this structure, from which the mixing energy is taken.", "The structure is the supercell's average, in Cu2CdSnTe4's symmetry, and the atoms lie up to 0.43 Å from its sites. A learned potential took the relaxation's first steps, and DFT finished it."]}, "run_times": {"this_property": ["r²SCAN+rVV10 single point, 6 runs (8 atoms): from 6 s (75 k-points, light settings) to 16 s (36 k-points, spin-polarised) on 4 vCPUs (AMD EPYC), summing to 62 s.", "r²SCAN+rVV10 relaxation (8 atoms, 75 k-points, 5 steps): 17 s on 4 vCPUs (AMD EPYC).", "r²SCAN+rVV10 single point with band energies, 3 runs (8 atoms, 5×5×5 k-mesh): from 8 s (bands at 7 k-points) to 16 s (bands at 61 k-points) on 4 vCPUs (AMD EPYC), summing to 35 s.", "r²SCAN+rVV10+SOC single point with band energies (8 atoms, 75 k-points, bands at 8 k-points): 18 s on 16 vCPUs (AMD EPYC).", "r²SCAN+rVV10+SOC single point with density of states (8 atoms, 75 k-points, 600-point k-mesh for the density of states): 4.4 min on 4 vCPUs (Intel Xeon 6975P-C).", "The learned potential PET-MAD, first guess at the structure, which DFT may not use (8 atoms): 10 s on 4 vCPUs (Intel Xeon).", "r²SCAN+rVV10 single point, 7 runs (8 atoms): from 6 s (256 k-points) to 26 s (80 k-points) on 4 vCPUs (AMD EPYC), summing to 93 s.", "r²SCAN+rVV10 relaxation (8 atoms, 147 k-points, 5 steps): 19 s on 4 vCPUs (AMD EPYC).", "r²SCAN+rVV10 relaxation (80 atoms, 2×2×2 k-mesh, 5 steps): 2.5 min on 16 vCPUs (AMD EPYC).", "r²SCAN+rVV10 single point with band energies, 5 runs (8 atoms): from 8 s (10 k-points, bands at 3 k-points) to 22 s (147 k-points, bands at 90 k-points) on 4 vCPUs (AMD EPYC), summing to 68 s.", "r²SCAN+rVV10 single point with band energies (80 atoms, 1 k-point, bands at 2 k-points): 29 s on 16 vCPUs (AMD EPYC).", "The learned potential PET-MAD, relaxations of the shaken end members, with the choice of their supercell (80 atoms): 51 s on 4 vCPUs (Intel Xeon).", "HSE06 single point with band energies, 4 runs (8 atoms, bands at 3 k-points): from 18 s (75 k-points) to 29 s (5×5×5 k-mesh) on 16 vCPUs (AMD EPYC), summing to 88 s.", "icet and the learned potential PET-MAD, search for a special quasirandom structure, and its relaxation to start DFT from (80 atoms): 48 s on 4 vCPUs (Intel Xeon).", "r²SCAN+rVV10+SOC single point with band energies, 2 runs (8 atoms, 10 k-points, bands at 3 k-points): 17 to 29 s each on 4 vCPUs (AMD EPYC).", "r²SCAN+rVV10+SOC single point with band energies (80 atoms, 1 k-point, bands at 1 k-point): 1.7 min on 16 vCPUs (AMD EPYC).", "HSE06 single point with unfolded bands (80 atoms, 1 k-point, bands at 2 k-points): 26 min on 32 vCPUs (AMD EPYC).", "Together these used 17 vCPU-hours.", "Of these, the runs added for a random alloy's supercell (methods run: r²SCAN+rVV10, a learned potential, HSE06, r²SCAN+rVV10+SOC) used 16 vCPU-hours.", "A calculation may also rest on runs that weren't added for it.", "Its runs, timed or not, include those on its pure end members."]}}